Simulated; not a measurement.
{"formula": "MgZn3F8", "space_group": "Cm", "property": "band gap", "method": {"name": "HSE06, without phonons or spin–orbit coupling, but for the values that name the coupling", "program": "dft"}, "notes": ["Coordinates of k are in the reciprocal axes of the conventional cell."], "values": {"band_gap_eV": 6.57, "gap_type": "indirect", "valence_top_at": "zone-boundary point k = (0.5, 0.5, −0.5)", "conduction_bottom_at": "Γ", "least_direct_gap_eV": 7.02, "least_direct_gap_at": "Γ", "band_gap_with_spin_orbit_eV": 6.56}, "structure": {"cell": {"a": 12.755, "b": 3.901, "c": 6.671, "beta": 106.92}, "sites": [["Mg", "2a", 0, 0, 0], ["Zn", "2a", 0.1008, 0, 0.5893], ["Zn", "2a", 0.2994, 0, 0.0063], ["Zn", "2a", 0.3992, 0, 0.5939], ["F", "2a", 0.0616, 0, 0.2927], ["F", "2a", 0.1359, 0, 0.9172], ["F", "2a", 0.2637, 0, 0.6822], ["F", "2a", 0.3294, 0, 0.3028], ["F", "2a", 0.468, 0, 0.9502], ["F", "2a", 0.5605, 0, 0.5982], ["F", "2a", 0.8415, 0, 0.0003], ["F", "2a", 0.9359, 0, 0.6655]], "relaxed_in": "r²SCAN", "starting_structure": "a calculated one from the Alexandria database"}, "ground_state": {"method": "r²SCAN", "program": "dft", "energy_above_hull_meV_per_atom": 68, "band_gap_eV": 4.78, "magnetic_order": "none"}, "notes_on_the_results": {"notes": ["The gap with spin–orbit coupling is HSE06's, less the 0.01 eV that the coupling takes from the gap in r²SCAN on this structure."], "on_the_method": {"known_error": "In our tests on 19 halides to which it gave over 6 eV, HSE06 was 2 eV narrower than the measured gap on average."}}, "run_times": {"this_property": ["HSE06 single point with band energies (12 atoms, 36 k-points, bands at 3 k-points): 13 s on 16 vCPUs (AMD EPYC).", "r²SCAN+SOC single point with band energies (12 atoms, 72 k-points, with a search for the band edges over many further k-points): 26 s on 16 vCPUs (AMD EPYC).", "Together these used 10 vCPU-minutes.", "Of these, the runs added for a study of the band edges with spin–orbit coupling (methods run: r²SCAN+SOC) used 6.9 vCPU-minutes.", "A calculation may also rest on runs that weren't added for it."]}}